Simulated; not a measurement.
{"formula": "VS2", "space_group": "R3m", "property": "one free layer's structure and bands, and the energy to peel it off the crystal", "method": {"name": "r²SCAN+rVV10, with HSE06 for the gap that is marked so", "program": "dft", "known_error": "Layers with moments or a Hubbard U are all but untested against measurement, and in our tests of r²SCAN+rVV10 on others its exfoliation energies lay within the wide scatter of measurements for three crystals and 35% under the one measurement for a fourth, the gaps of 11 monolayers were on average a fifth narrower than tunnelling spectra give on a substrate (which itself narrows them), and the ionisation energies of three dichalcogenides were within 0.15 eV of the usual values on a substrate, so that with the narrow gaps their affinities came out 0.4 to 0.6 eV too large, while wide-gap BN's ionisation energy was 1.5 eV too small. Those tests were all without HSE06."}, "notes": ["The layer's values leave out spin–orbit coupling.", "The free layer keeps the order of spins that it has within the crystal, though the crystal as a whole is antiferromagnetic, and no other was tried.", "The shortest contact between the crystal's layers is S–S.", "The layer was relaxed with about 14 Å of vacuum between its images, keeping its symmetry, and wasn't tested for distortions or unstable vibrations. Its cell is converged to about 0.3% by its stress, with any steps made between relaxations in fixed cells.", "The space group and the ground state are the bulk crystal's, as are the sizes of the errors in the later notes, though their warnings about the method hold for the layer too.", "The remaining notes are on the crystal's structure and ground state.", "r²SCAN+rVV10 can choose the wrong magnetic order, or give one to a crystal that really has none."], "caution": "Some of these results are doubtful; see the notes after them.", "structure": {"free_layer": {"layer_group_in_its_standard_setting": "p-6m2", "cell": {"a": 3.175, "b": 3.175, "gamma": 120.0}, "columns": ["element", "x", "y", "height_Å", "moment_within_its_sphere_μB"], "atoms": [["V", 0.0, 0.0, 0.0, 0.92], ["S", 0.6667, 0.3333, -1.481, -0.07], ["S", 0.6667, 0.3333, 1.481, -0.07]], "relaxed_in": "r²SCAN+rVV10"}, "bulk_crystal": {"cell": {"a": 3.175, "c": 18.193}, "sites": [["V", "3a", 0, 0, 0], ["S", "3a", 0, 0, 0.2521], ["S", "3a", 0, 0, 0.4148]], "relaxed_in": "r²SCAN+rVV10", "starting_structure": "a calculated one from the Alexandria database"}}, "values": {"exfoliation_energy_meV_per_Å2": 21.7, "exfoliation_energy_meV_per_atom": 63, "layer_band_gap_eV": 0.48, "layer_gap_is_direct": false, "layer_least_direct_gap_within_one_spin_eV": 0.79, "layer_valence_top_at": "Γ", "layer_conduction_bottom_at": "a point 0.8 of the way from Γ to M", "layer_band_gap_hse06_eV": 0.9, "layer_ionisation_energy_eV": 6.3, "layer_electron_affinity_eV": 5.82, "layer_magnetic_order": "ferromagnetic", "layer_net_moment_μB_per_formula_unit": 1.0, "layer_thickness_between_outermost_nuclei_Å": 2.96, "layer_strain_when_freed_percent": 0.0, "layer_spacing_in_the_crystal_Å": 6.06, "shortest_contact_between_layers_Å": 3.6}, "ground_state": {"method": "r²SCAN+rVV10", "program": "dft", "energy_above_hull_meV_per_atom": 13, "magnetic_order": "antiferromagnetic", "kind_of_order_is_decided_in_this_method": false}, "notes_on_the_results": {"notes": ["The edges of the layer's gap belong to opposite spins.", "Where the edges lie is less sure than the gap, since other valleys may come close.", "In HSE06, by the DFT code, at the same positions and without spin–orbit coupling, the layer's gap is 0.90 eV. The crystal's gap in HSE06 is 0.68 eV.", "The remaining notes are on the crystal's structure and ground state.", "The magnetic order is undecided, since the lowest states are too close to rank with confidence.", "Calculated moments can open a gap as narrow as this crystal's in one that is really a metal, as r²SCAN's do in TaSe₂, though a real gap may also be wider."]}, "run_times": {"this_property": ["r²SCAN+rVV10 single point, 3 runs (spin-polarised): from 8 s (3 atoms, 100 k-points, cell with vacuum) to 13 s (6 atoms, 300 k-points) on 4 vCPUs (AMD EPYC), summing to 29 s.", "r²SCAN+rVV10 single point (6 atoms, 300 k-points, spin-polarised): 11 s on 16 vCPUs (AMD EPYC).", "r²SCAN+rVV10 relaxation in a fixed cell, 2 runs (3 atoms, 100 k-points, spin-polarised, cell with vacuum, 3 steps): 9 s each on 4 vCPUs (AMD EPYC).", "r²SCAN+rVV10 single point with band energies, 3 runs (3 atoms, 100 k-points, spin-polarised, cell with vacuum): from 12 s (bands at 21 k-points) to 18 s (bands at 117 k-points) on 4 vCPUs (AMD EPYC), summing to 46 s.", "HSE06 single point with band energies, 3 runs (spin-polarised): from 21 s (6 atoms, 100 k-points, bands at 3 k-points) to 64 s (3 atoms, 98 k-points, bands at 5 k-points, cell with vacuum) on 16 vCPUs (AMD EPYC), summing to 1.8 min.", "PBEsol+U single point (3 atoms, 25 k-points, spin-polarised, cell with vacuum): 5 s on 4 vCPUs (AMD EPYC).", "HSE06 single point (3 atoms, 98 k-points, spin-polarised, cell with vacuum): 16 s on 16 vCPUs (AMD EPYC).", "PBEsol+U single point, 4 runs (6 atoms, 25 k-points, spin-polarised): 5 to 8 s each on 4 vCPUs (AMD EPYC), summing to 24 s.", "PBEsol+U search for the lowest filling of the orbitals (6 atoms, 25 k-points, spin-polarised, light settings): 5 s on 4 vCPUs (AMD EPYC).", "HSE06 single point with band energies, 2 runs (6 atoms, 100 k-points, spin-polarised): 23 s (bands at 11 k-points) and 27 s (bands at 9 k-points) on 16 vCPUs (AMD EPYC).", "Together these used 58 vCPU-minutes."]}}